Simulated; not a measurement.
{"formula": "CuFe2O4", "space_group": "Imma", "property": "relaxed structure and ground state", "method": {"name": "r²SCANh", "program": "dft", "in_general": "The crystal is relaxed with density functional theory in a plane-wave PAW code, using r²SCANh, a hybrid of r²SCAN with a tenth of exact exchange, with spin. DFT starts from a learned potential's guess (PET-MAD or PET-OMat) where that lies near the starting structure, and from the starting structure too where the guess goes far. A few collinear magnetic orders are tried wherever a moment survives, and the relaxation keeps the starting symmetry unless such an order lowers it. All this is at 0 K, for perfectly ordered crystals, without zero-point energy, spin–orbit coupling, a Hubbard U or long-range dispersion forces. Here r²SCAN relaxes each crystal first and searches its magnetic orders. r²SCANh then relaxes it again on a coarser k-mesh, and its energy is corrected to the usual mesh by the change that r²SCAN shows between the two. That leaves an error of about 2 meV per atom in an insulator, and up to 20 in a metal. Where both functionals give a crystal no moments and a gap of over 0.15 eV, and r²SCAN shows that the coarser mesh displaces its structure, that is corrected in the same way.", "caveats": ["CuFe₂O₄ is a mostly inverse spinel, cubic when quenched and tetragonal when cooled slowly, with Cu and Fe mixed on the octahedral sites. This is an ordered model of the wholly inverse one, in Imma."]}, "values": {"volume_Å3_per_atom": 10.45, "density_g_per_cm3": 5.43, "formation_energy_eV_per_atom": -1.522, "band_gap_eV": 1.9, "least_direct_gap_eV": 1.9, "magnetic_order": "ferrimagnetic", "net_spin_moment_μB_per_formula_unit": 1.0, "largest_atomic_spin_moment_μB": 3.93}, "structure": {"cell": {"a": 5.784, "b": 5.742, "c": 8.809}, "sites": [["Cu", "4a", 0, 0, 0], ["Fe", "4c", 0.25, 0.25, 0.25], ["Fe", "4e", 0, 0.25, 0.6102], ["O", "8h", 0, 0.0137, 0.2665], ["O", "8i", 0.2318, 0.25, 0.0149]], "relaxed_in": "r²SCANh", "starting_structure": "a guess, made by putting its elements into the structure of NiFe2O4 from the Materials Project", "before_relaxation": {"space_group": "Imma", "cell": {"a": 5.936, "b": 5.939, "c": 8.341}, "sites": [["Cu", "4a", 0, 0, 0], ["Fe", "4c", 0.25, 0.25, 0.25], ["Fe", "4e", 0, 0.25, 0.6225], ["O", "8h", 0, 0.0135, 0.2477], ["O", "8i", 0.2404, 0.25, 0.0084]]}}, "notes_on_the_results": {"notes": ["Relaxed CuFe₂O₄: space group Imma, 14 atoms in the primitive cell, 10.45 Å³ per atom, 5.43 g/cm³", "Neighbours: Cu has 6 O (4 at 1.97 and 2 at 2.35 Å) [CuO₆ octahedron, uneven bonds, angles 85 to 95°]. Fe1 has 6 O (4 at 1.99 and 2 at 2.07 Å) [FeO₆ octahedron, angles 86 to 94°]. Fe2 has 4 O (2 at 1.86 and 2 at 1.90 Å) [FeO₄ tetrahedron]. O1 has 3 Fe (1 at 1.86 and 2 at 1.99 Å) and 1 Cu at 2.35 Å. O2 has 2 Fe at 1.90 and 2.07 Å and 2 Cu at 1.97 Å. The shortest Cu–Cu distance is 2.87 Å, Fe–Fe 2.89 Å and Cu–Fe 3.00 Å.", "Formation energy: −1.522 eV per atom, from fcc Cu (space group Fm-3m), ferromagnetic bcc Fe (space group Im-3m) and O₂ molecules.", "Magnetism: ferrimagnetic, with a net moment of 1.00 μB per formula unit (μ₀M = 0.159 T). Spins are parallel out to 3.00 Å, and opposed in all of the Cu–Fe2 pairs at 3.37 Å and in all of the Fe1–Fe2 pairs at 3.44 Å. The moments within atomic spheres, whose radii are about 0.4 of each atom's shortest bond and so grow with it, are Cu 0.69, Fe1 3.93, Fe2 −3.70, O1 0.05, O2 0.08 μB. r²SCAN searched the magnetic orders from 29 collinear starts, and its best with opposed spins was then relaxed in r²SCANh, as were parallel spins. In r²SCANh it lies 162 meV per Cu or Fe atom below them. In r²SCAN itself, the best order with opposed spins lies 213 meV per Cu or Fe atom below parallel spins.", "r²SCAN had relaxed the crystal to 10.46 Å³ per atom.", "Band gap (r²SCANh): 1.90 eV, direct, at Γ. Both edges belong to the minority spin. The valence bands are as high at a point near k = (0.33, 0, 0), to within 0.01 eV. On this structure r²SCAN's gap is 0.57 eV, and its least direct gap within one spin is 0.61 eV. Here k is in the reciprocal axes of the conventional cell."]}, "run_times": {"this_calculation": ["The learned potential PET-OMat, first guess at the structure, which DFT may not use (14 atoms): 7 s on 4 vCPUs (AMD EPYC).", "r²SCAN single point, 25 runs: from 4 s (14 atoms, 72 k-points, light settings) to 54 s (14 atoms, 72 k-points, spin-polarised, light settings) on 4 vCPUs, summing to 6.5 min.", "r²SCAN single point, 13 runs (spin-polarised): from 7 s (28 atoms, 64 k-points, light settings) to 34 s (28 atoms, 54 k-points, light settings) on 16 vCPUs, summing to 3.1 min.", "r²SCAN relaxation (14 atoms, 5×5×5 k-mesh, spin-polarised, 7 steps): 47 s on 16 vCPUs (AMD EPYC).", "r²SCAN single point (14 atoms, 72 k-points, spin-polarised, light settings): 10 s on 4 vCPUs (AMD EPYC).", "r²SCAN relaxation (14 atoms, 5×5×5 k-mesh, spin-polarised, 6 steps): 10 s on 16 vCPUs (Intel Xeon).", "r²SCANh single point, 3 runs (14 atoms, 48 k-points, spin-polarised): 12 to 35 s each on 16 vCPUs, summing to 78 s.", "PBEsol+U single point, 4 runs (14 atoms, 16 k-points, spin-polarised): 4 to 5 s each on 4 vCPUs (AMD EPYC), summing to 17 s.", "PBEsol+U search for the lowest filling of the orbitals, 2 runs (14 atoms, 16 k-points, spin-polarised, light settings): 6 to 12 s each on 4 vCPUs (Intel Xeon).", "r²SCANh single point, 2 runs (14 atoms, 48 k-points, spin-polarised): 59 to 92 s each on 16 vCPUs (AMD EPYC).", "r²SCANh relaxation, 2 runs (14 atoms, 48 k-points, spin-polarised, 5 steps): 43 to 60 s each on 16 vCPUs (AMD EPYC).", "r²SCAN single point with band energies, 2 runs (14 atoms, 245 k-points, spin-polarised): 6 s (bands at 19 k-points) and 10 s (bands at 143 k-points) on 16 vCPUs (AMD EPYC).", "r²SCANh single point with band energies (14 atoms, 48 k-points, bands at 2 k-points, spin-polarised): 35 s on 16 vCPUs (Intel Xeon).", "Together these used 3.3 vCPU-hours."]}}